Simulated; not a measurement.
{"property": "XPS core-level shifts at a defect", "host": "4H-SiC", "formula": "SiC", "space_group": "P6_3mc", "defect": "Sc on a site of Si", "symbol": "Sc_Si(-1)", "charge": -1, "series": ["Core-level shifts of the host's atoms around a guest on a site of Si in 4H-SiC"], "method": "Every value is calculated by DFT, and not measured, in the plane-wave PAW program VASP 6.6.1. The cell has 160 sites, on a lattice from r²SCAN in our DFT code, with one mean-value k-point, a cutoff of 410 eV and the PAW files C, Sc_sv and Si_GW. The start is the lowest state of this charge in an earlier search of many sites, shapes and spins, in r²SCAN and HSE06. Its relaxation is in the meta-GGA r²SCAN, as a closed shell. That state's bonds, charges and core levels are used to choose at most three atoms, within 5.5 Å of the defect. On that structure, r²SCAN, the screened hybrid HSE06 and the GGA PBEsol give each one's binding energy as the difference of two total energies (ΔSCF), without and with a whole core hole. Its electron leaves the cell, the valence electrons relax, and the atoms and the other core electrons are held. The hole has no spin, and there is no spin–orbit coupling. Such an energy holds a constant of the PAW file, so only its shift is given, from a reference in the same supercell. Our own code aligns each cell with the perfect one by its far atoms' core levels, and takes out the potential of a charged defect's images, as Kumagai and Oba's point charges (Phys. Rev. B 89, 195205) in the crystal's calculated static permittivity. Bader charges are from critic2, with the smooth valence density summed in the whole density's basins, so they can differ from all-electron ones. The warm-ups start from neutral atoms' density, which in a charged cell draws a harmless warning from VASP's mixer (BRMIX).", "definitions": "A positive shift is to a higher binding energy. It's that between two peaks of one sample, with one Fermi level, in the limit of few defects. A defect that moves the Fermi level also moves all the peaks together, which isn't counted. A charged defect's own potential is counted, with no screening by free carriers or by a nearby defect of the other sign. The initial-state part is from the Kohn–Sham core level in the ground state, and the screening part is the rest, which is negative where the electrons screen the hole better than at the reference. The final state is the one that an SCF with a closed shell reached, and there are no satellites, widths or intensities. Few atoms lie beside a dilute defect, so a shift doesn't show that its peak could be seen. A small v is a vacancy.", "lab_check": "This method missed its lab check, whose mark was a mean miss of 25%. On 36 shifts of a host's atom with one or two known bonds changed, r²SCAN's mean miss was 0.63 eV, or 56% of the measured shifts' mean size (59% in HSE06 and 52% in PBEsol). Of the 34 that were measured at 0.3 eV or more, it gave 33 the right sign and 1 almost no shift, but it gave the smaller shift of Si–H in silicon the wrong sign. All are lines of O, C, Si, Ge or As, so no metal's line was checked, and none was measured at a lone defect in a bulk crystal. They are of the same bond at a surface, at an interface or in a film, where its strain, screening and charge differ. Our shift was too large in 13 of the 14 where our defect was charged (mostly O–H), and too small in 15 of the 22 where it was neutral. On 6 shifts between two forms of a guest, mostly in heavily doped or implanted samples, r²SCAN's mean miss was 2.55 eV (89%), with every sign right. Most of that miss is from two shifts in SiO₂ between forms of opposite charge, which it made about 2.5 times too large.", "known_error": "In our tests in r²SCAN, a cell about twice as large moved 35 shifts at 16 charged defects by a mean 0.02 eV (1.5% of their mean size) and at most 0.08, and 12 shifts at 6 neutral ones by a mean 0.04 eV (6%) and at most 0.15, at a deep defect in silicon. A cutoff of 600 eV with harder PAW files for the light elements moved 20 shifts by a mean 0.01 eV (0.7%). Like atoms' core levels in the perfect cells differ by up to 0.04 eV, and mostly by under 0.01, so a shift of under 0.1 eV means little. Searching 61 defects again, with three times the random moves, found a lower state at 7 of their 183 stable charges (4%).", "notes": ["Sc's own line isn't given, as this defect is the reference for Sc's other forms in this crystal.", "In our tests on a few gas molecules, the frozen core of this PAW file for Si made Si 2p shifts about 10% larger than all-electron ΔSCF's in PySCF with bonds to F or Cl, and about 20% with bonds to O."], "lines": [{"line": "C 1s", "atom": "C3", "which": "the C whose bonds the defect changes most, or one of several such, which is on or near a site of its own, 2.1 Å from the nearest part of the defect", "neighbours_in_r²SCAN": "3 Si at 1.82 to 1.83 Å and 1 Sc at 2.11 Å", "Bader_charge_in_r²SCAN_e": -2.65, "against": "the line of C on the same kind of site in the perfect crystal", "shift_eV": {"r²SCAN": -1.4, "HSE06": -1.42, "PBEsol": -1.33}, "shift_from_the_mean_line_of_all_its_sites_eV": {"r²SCAN": -1.43, "HSE06": -1.45, "PBEsol": -1.36}, "agreement_between_methods": "The three methods agree on the sign. They span 0.09 eV, or 7% of their mean size.", "parts_in_r²SCAN_eV": {"initial_state": -1.35, "screening": -0.05}, "alignment_and_images_included_in_r²SCAN_eV": -0.33, "reference_sites_in_r²SCAN": [{"is_this_atom's": true, "share": 0.5, "neighbours": "4 Si at 1.88 to 1.90 Å", "Bader_charge_e": -2.73, "shift_from_the_mean_eV": -0.03}, {"share": 0.5, "neighbours": "4 Si at 1.89 Å", "Bader_charge_e": -2.73, "shift_from_the_mean_eV": 0.03}]}, {"line": "Si 2p", "atom": "Si11", "which": "of the Si at and around the defect, the one with the largest initial-state shift, which is on or near a site of its own, 3.1 Å from the nearest part of the defect", "neighbours_in_r²SCAN": "4 C at 1.82 to 1.90 Å", "Bader_charge_in_r²SCAN_e": 2.75, "against": "the line of Si on the same kind of site in the perfect crystal", "shift_eV": {"r²SCAN": -0.51, "HSE06": -0.5, "PBEsol": -0.49}, "shift_from_the_mean_line_of_all_its_sites_eV": {"r²SCAN": -0.52, "HSE06": -0.52, "PBEsol": -0.51}, "agreement_between_methods": "The three methods agree on the sign. They span 0.02 eV, or 4% of their mean size.", "parts_in_r²SCAN_eV": {"initial_state": -0.5, "screening": -0.01}, "alignment_and_images_included_in_r²SCAN_eV": -0.31, "reference_sites_in_r²SCAN": [{"is_this_atom's": true, "share": 0.5, "neighbours": "4 C at 1.88 to 1.89 Å", "Bader_charge_e": 2.74, "shift_from_the_mean_eV": -0.02}, {"share": 0.5, "neighbours": "4 C at 1.89 to 1.90 Å", "Bader_charge_e": 2.73, "shift_from_the_mean_eV": 0.02}]}], "structure_in_r²SCAN": {"shape": "One Sc lies on a 4-fold site of Si, with 4 C at 2.11 to 2.14 Å. The site of Si that holds Sc is of kind 1 of 2, which has 4 C at 1.88 to 1.89 Å in the perfect crystal.", "largest_force_eV_per_Å": 0.01, "triplet_above_the_closed_shell_at_this_structure_and_k_point_eV": 2.85, "nearest_and_most_shifted_atoms": {"columns": "atom, x, y and z (Å from the defect's middle), Bader charge (e), and initial-state shift (eV; C 1s and Si 2p) from its own site in the perfect crystal, or for one of the defect's own atoms from its reference", "rows": ["Sc1 0.000 0.000 0.000 +1.70 –", "C2 1.743 -1.002 -0.629 -2.65 -1.35", "C3 0.003 2.011 -0.630 -2.65 -1.35", "C4 -1.747 -1.008 -0.630 -2.65 -1.35", "C5 0.002 -0.002 2.143 -2.65 -1.25", "C6 0.002 0.000 -3.028 -2.72 -0.16", "Si7 0.002 1.825 -2.449 +2.74 -0.50", "Si8 -1.580 -0.913 -2.448 +2.74 -0.49", "Si9 1.582 -0.911 -2.448 +2.74 -0.49", "Si10 -1.537 2.696 0.066 +2.75 -0.50", "Si11 1.568 -2.679 0.065 +2.75 -0.50", "Si12 -1.571 -2.685 0.065 +2.75 -0.48", "Si13 1.542 2.703 0.064 +2.75 -0.47", "Si14 -3.112 -0.018 0.064 +2.75 -0.48", "Si15 3.114 -0.016 0.064 +2.75 -0.47", "Si16 -1.532 0.884 2.619 +2.73 -0.45"]}, "primitive_cell_Å": ["3.0779 0.0000 0.0000", "-1.5390 2.6655 0.0000", "0.0000 0.0000 10.0772"], "supercell_matrix": [[0, 4, 0], [2, -1, -1], [-5, -2, 0]], "nearest_image_Å": 12.3}, "run_times": ["r²SCAN relaxation in VASP, with core levels and a triplet's single point (160 atoms): 446 s on 16 vCPUs (AMD EPYC).", "r²SCAN relaxation of the perfect cell in VASP, with core levels and Bader charges (160 atoms): 369 s on 16 vCPUs (AMD EPYC).", "r²SCAN single point in VASP, and its Bader charges in critic2, 2 runs (160 atoms): 177 to 228 s each on 16 vCPUs (AMD EPYC).", "r²SCAN single points without a core hole and with each, in VASP, from a semilocal warm-up, 3 runs (160 atoms): 379 to 752 s each on 16 vCPUs (AMD EPYC).", "HSE06 single point without a core hole, in VASP, from a semilocal warm-up, 2 runs (160 atoms): 411 to 651 s each on 16 vCPUs (AMD EPYC).", "HSE06 single point with a core hole, in VASP, from a semilocal warm-up, 6 runs (160 atoms): 397 to 755 s each on 16 vCPUs (AMD EPYC, Intel Xeon).", "PBEsol single points without a core hole and with each, in VASP, from a semilocal warm-up, 3 runs (160 atoms): 146 to 249 s each on 16 vCPUs (AMD EPYC).", "PBEsol single point without a core hole, in VASP, from a semilocal warm-up (160 atoms): 72 s on 16 vCPUs (AMD EPYC)."]}